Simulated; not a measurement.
{"formula": "Ca2PdPt3As4", "space_group": "P-4m2", "property": "relaxed structure and formation energy", "method": {"name": "r²SCAN", "program": "our DFT code", "known_error": "On compounds other than oxides and halides in our tests, it missed measured formation enthalpies by 0.06 eV per atom and volumes by 1.6% on average. Its competing phases and elements may have used any of our builds. Put on one zero, their energies agreed within 0.13 meV per atom in nine of ten, but about one magnetic run in fifty ended in another state."}, "notes": ["A learned potential took the relaxation's first steps, and DFT finished it. No distortion of lower symmetry was looked for, except any that an order of spins or orbitals brings, so the crystal may be unstable against one.", "The values with spin–orbit coupling rest on a further run, with no atom moved. All the others leave it out. In our tests on six compounds, our DFT code and VASP differed by 0.01 eV per atom on average in the coupling's effect on the formation energy.", "The hull is built from a list of measured and predicted phases of these elements, in the same method. Most of those were relaxed by a learned potential and then loosely by DFT, which in a few left the potential's cell as it was.", "In our tests the cohesive energies of 22 transition metals missed by 0.4 eV per atom on average, and a compound carries its elements' errors in proportion.", "The states at the Fermi level are averaged over about 0.1 eV.", "A label such as Pt1 counts that element's sites, in the structure's order.", "Our list of phases has no other structure of this formula, so none was compared."], "values": {"formation_energy_eV_per_atom": -0.805, "energy_above_hull_meV_per_atom": 98, "cohesive_energy_eV_per_atom": 4.48, "band_gap_eV": 0.0, "states_at_fermi_level_per_eV_per_atom": 0.5, "unenhanced_sommerfeld_coefficient_mJ_per_K2_per_mol_of_atoms": 1.17, "density_g_per_cm3": 9.26, "volume_Å3_per_atom": 19.21, "magnetic_order": "none", "formation_energy_with_spin_orbit_eV_per_atom": -0.79, "band_gap_with_spin_orbit_eV": 0.0, "states_at_fermi_level_with_spin_orbit_per_eV_per_atom": 0.51, "dimensions_of_bonding": 3, "is_polar": false, "nearest_neighbours_Å": {"Pt–As": 2.43, "Pd–As": 2.57, "Ca–As": 3.3}, "neighbours": {"Ca": "8 As (4 at 3.30 and 4 at 3.34 Å), 2 Pd at 3.31 Å and 6 Pt (2 at 3.31 and 4 at 3.36 Å) [1 more As at 3.81 Å]", "Pd": "4 As at 2.57 Å, 4 Pt at 3.10 Å and 4 Ca at 3.31 Å [PdAs₄ tetrahedron, angles 106 to 117°]", "Pt1": "4 As at 2.57 Å, 4 Pd at 3.10 Å and 4 Ca at 3.31 Å [PtAs₄ tetrahedron, angles 106 to 117°]", "Pt2": "5 As (1 at 2.43 and 4 at 2.51 Å) [distorted PtAs₅ square pyramid]", "As1 and As2": "4 Pt at 2.51 Å and 4 Ca at 3.34 Å", "As3": "3 Pt (1 at 2.43 and 2 at 2.57 Å), 2 Pd at 2.57 Å and 4 Ca at 3.30 Å"}, "shortest_distances_of_other_pairs_Å": {"Pt–Pt": 3.96}, "lowest_mixture_of_other_formulas": [{"formula": "CaPt4As6", "space_group": "C2/c", "share_of_atoms": 0.412, "formation_energy_eV_per_atom": -0.748, "structure_is_by_analogy": true}, {"formula": "CaPtAs", "space_group": "I4_1md", "share_of_atoms": 0.375, "formation_energy_eV_per_atom": -1.153, "structure_is_from": "Alexandria"}, {"formula": "CaPd4As2", "space_group": "P4_2/mnm", "share_of_atoms": 0.175, "formation_energy_eV_per_atom": -0.704, "structure_is_from": "Alexandria"}, {"formula": "CaPt2", "space_group": "Fd-3m", "share_of_atoms": 0.037, "formation_energy_eV_per_atom": -1.024, "structure_is_from": "the Materials Project"}], "energy_above_that_mixture_meV_per_atom": 98}, "structure": {"cell": {"a": 4.386, "c": 9.985}, "sites": [["Ca", "2g", 0, 0.5, 0.2477], ["Pd", "1a", 0, 0, 0], ["Pt", "1b", 0.5, 0.5, 0], ["Pt", "2g", 0, 0.5, 0.623], ["As", "1c", 0.5, 0.5, 0.5], ["As", "1d", 0, 0, 0.5], ["As", "2g", 0, 0.5, 0.8665]], "relaxed_in": "r²SCAN", "before_relaxation": {"source": "a calculated one from the Alexandria database", "space_group": "P-4m2", "cell": {"a": 4.37, "c": 10.299}, "sites": [["Ca", "2g", 0, 0.5, 0.2426], ["Pd", "1a", 0, 0, 0], ["Pt", "1b", 0.5, 0.5, 0], ["Pt", "2g", 0, 0.5, 0.6281], ["As", "1c", 0.5, 0.5, 0.5], ["As", "1d", 0, 0, 0.5], ["As", "2g", 0, 0.5, 0.8654]]}}, "notes_on_the_results": {"notes": ["Through its 8 As, Ca shares faces with 4 Ca and 5 Pt, edges with 4 Ca, 2 Pd and 2 Pt, and corners with 4 Ca, 4 Pd and 8 Pt. Through its 4 As, Pd shares edges with 4 Ca and 4 Pt, and corners with 8 Ca, 4 Pd (Pd–As–Pd 117°) and 4 Pt. Through its 4 As, Pt1 shares edges with 4 Ca and 4 Pd, and corners with 8 Ca and 8 Pt (Pt–As–Pt 117 to 121°). Through its 5 As, Pt2 shares faces with 5 Ca, edges with 4 Pt, and corners with 4 Ca, 2 Pd and 6 Pt (Pt–As–Pt 121 to 122°).", "The formation energy is relative to fcc Ca, fcc Pd (ferromagnetic in r²SCAN, unlike the real metal; the moments lower that metal by about 10 meV per Pd atom), fcc Pt and black As (not its usual form).", "No lower state came from starting with parallel spins."]}, "run_times": {"relaxation_and_ground_state": ["The learned potential PET-MAD, first guess at the structure, which DFT may not use (10 atoms): 14 s on 4 vCPUs (AMD EPYC).", "Our DFT code, r²SCAN single point, 5 runs (10 atoms): from 14 s (192 k-points, light settings) to 52 s (192 k-points, spin-polarised, light settings) on 4 vCPUs, summing to 2.1 min.", "Our DFT code, r²SCAN relaxation (10 atoms, 196 k-points, 5 steps): 28 s on 4 vCPUs (AMD EPYC).", "Our DFT code, r²SCAN single point with band energies (10 atoms, 256 k-points, bands at 126 k-points): 15 s on 16 vCPUs (AMD EPYC).", "Our DFT code, r²SCAN single point with density of states (10 atoms, 147 k-points, 1,176-point k-mesh for the density of states): 12 s on 16 vCPUs (AMD EPYC).", "Our DFT code, r²SCAN+SOC single point with density of states (10 atoms, 147 k-points, 1,176-point k-mesh for the density of states): 48 s on 16 vCPUs (AMD EPYC).", "Together these used 31 vCPU-minutes."]}}